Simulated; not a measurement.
{"formula": "Li2ZrSe2S", "space_group": "Immm", "property": "relaxed structure and formation energy", "method": {"name": "r²SCAN", "program": "dft", "known_error": "On compounds other than oxides and halides in our tests, it missed measured formation enthalpies by 0.06 eV per atom and volumes by 1.6% on average. Its competing phases and elements may have used any of our builds. Put on one zero, their energies agreed within 0.13 meV per atom in nine of ten, but about one magnetic run in fifty ended in another state."}, "notes": ["The hull is built from a list of measured and predicted phases of these elements, in the same method. Most of those were relaxed by a learned potential and then loosely by DFT, which in a few left the potential's cell as it was.", "In our tests the cohesive energies of 22 transition metals missed by 0.4 eV per atom on average, and a compound carries its elements' errors in proportion.", "Our list of phases has no other structure of this formula, so none was compared."], "structure": {"cell": {"a": 3.821, "b": 5.208, "c": 11.884}, "sites": [["Li", "4i", 0, 0, 0.3552], ["Zr", "2a", 0, 0, 0], ["Se", "4j", 0.5, 0, 0.159], ["S", "2d", 0.5, 0, 0.5]], "relaxed_in": "r²SCAN", "before_relaxation": {"source": "a calculated one, made by putting other elements into a structure from the Materials Project or the Crystallography Open Database and relaxing it with the learned potential PET-OMat", "space_group": "C2/m", "cell": {"a": 12.524, "b": 5.193, "c": 3.845, "beta": 106.95}, "sites": [["Li", "4i", 0.3583, 0, 0.368], ["Zr", "2a", 0, 0, 0], ["Se", "4i", 0.1587, 0, 0.6513], ["S", "2b", 0, 0.5, 0]]}}, "values": {"formation_energy_eV_per_atom": -1.578, "energy_above_hull_meV_per_atom": 27, "cohesive_energy_eV_per_atom": 4.39, "band_gap_eV": 0.92, "gap_is_direct": false, "least_direct_gap_eV": 1.34, "density_g_per_cm3": 4.14, "volume_Å3_per_atom": 19.71, "magnetic_order": "none", "dimensions_of_bonding": 3, "is_polar": false, "nearest_neighbours_Å": {"Li–S": 2.57, "Zr–S": 2.6, "Li–Se": 2.61}, "neighbours": {"Li": "2 S at 2.57 Å and 4 Se (2 at 2.61 and 2 at 3.01 Å) [LiS₂Se₄ octahedron, uneven bonds, angles 79 to 96°]", "Zr": "2 S at 2.60 Å and 4 Se at 2.69 Å [ZrS₂Se₄ octahedron]", "Se": "4 Li (2 at 2.61 and 2 at 3.01 Å) and 2 Zr at 2.69 Å", "S": "4 Li at 2.57 Å and 2 Zr at 2.60 Å"}, "shortest_distances_of_other_pairs_Å": {"Li–Li": 3.44, "Li–Zr": 3.66, "Zr–Zr": 3.82}, "lowest_mixture_of_other_formulas": [{"formula": "Li2ZrSe3", "space_group": "C2/m", "share_of_atoms": 0.667, "formation_energy_eV_per_atom": -1.541, "structure_is_by_analogy": true}, {"formula": "Li2ZrS3", "space_group": "C2/m", "share_of_atoms": 0.333, "formation_energy_eV_per_atom": -1.732, "structure_is_by_analogy": true}], "energy_above_that_mixture_meV_per_atom": 27}, "notes_on_the_results": {"notes": ["DFT reaches this structure both by itself and after a learned potential has taken the relaxation's first steps. No distortion of lower symmetry was looked for, except any that an order of spins or orbitals brings, so the crystal may be unstable against one.", "The crystal's relaxation began in space group C2/m with 6 atoms in the primitive cell, and ended within 0.03 Å of the higher symmetry of space group Immm.", "Through its 4 Se and 2 S, Li shares edges with 7 Li and 5 Zr, and corners with 4 Li (Li–S/Se–Li 173 to 180°) and 2 Zr. Through its 4 Se and 2 S, Zr shares edges with 10 Li and 2 Zr, and corners with 4 Li and 2 Zr (Zr–S–Zr 180°).", "The strongest bonds, judged by their lengths, form a three-dimensional network, which would be layers without the Li–Se bonds of 3.01 Å or more.", "The formation energy is relative to bcc Li, ω-Zr (lower in r²SCAN than its usual form), trigonal Se and orthorhombic S₈.", "No moments survive from a start with parallel spins.", "The band gap is indirect, from Γ to the zone-boundary point k = (0.5, 0, 0.5). The least direct gap lies at Γ. Here k is in the reciprocal axes of the conventional cell.", "At its size, the gap in r²SCAN is typically 20 to 40% too narrow, by our tests, and can be under half the real one."]}, "run_times": {"relaxation_and_ground_state": ["r²SCAN single point, 2 runs (6 atoms, 75 k-points, spin-polarised): 9 to 10 s each on 4 vCPUs (Intel Xeon).", "r²SCAN relaxation, 3 runs (6 atoms): from 7 s (48 k-points, 4 steps) to 14 s (75 k-points, 8 steps) on 4 vCPUs (Intel Xeon), summing to 31 s.", "r²SCAN relaxation (6 atoms, 320 k-points, 4 steps): 13 s on 16 vCPUs (Intel Xeon).", "r²SCAN single point with band energies (6 atoms, 200 k-points, bands at 286 k-points): 9 s on 16 vCPUs (Intel Xeon).", "r²SCAN single point with band energies (6 atoms, 200 k-points, bands at 36 k-points): 8 s on 4 vCPUs (Intel Xeon).", "Together these used 9.7 vCPU-minutes."]}}